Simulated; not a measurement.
{"formula": "Cs4ZnSb2", "space_group": "R-3m", "property": "orbital make-up of the electronic states", "method": {"name": "r²SCAN+rVV10, with Löwdin's projections of the states", "program": "our DFT code", "known_error": "In our tests on 61 crystals, our DFT code and VASP agreed within 0.05 eV on a centre and 1 point on a share nine times in ten, but another choice of orbitals often changes a share by 10 to 60% of itself, and typically moves a centre by 0.1 eV, or by 0.3 for an early metal's d and 0.7 for a metal's p."}, "notes": ["Our DFT code projects the states on free atoms' orbitals, made orthogonal by Löwdin's method, and our own script averages over energy, so counts and shares are approximate.", "A shell's centre is the mean energy of the middle 80% of its filled states, over all its element's atoms, and its marks are the means around their 10% and 90% points. Its count includes its share of the bonds, so a formally empty shell has one too.", "In our tests against measurement (in arXiv:1505.05245 and arXiv:2007.11150), r²SCAN put the d states of Zn and Cd 1.6 to 3.2 eV too high.", "Energies are from the valence-band top, and states are counted down to −17 eV. A shell may have gaps between its marks, so its centre is a mean and needn't be a level. Weight in a distant band can pull a mark far out, and the centre too.", "The shares of the highest filled and the lowest empty state are means over any states that are degenerate with them. Those within 0.3 eV can differ, since a flatter band nearby can outweigh that state.", "The empty d shell of Cs isn't projected on, so the other atoms' shares take in part of that weight.", "These states are calculated without spin–orbit coupling, which would split Cs 5p and Sb 5p.", "The remaining notes are on the crystal's structure and ground state.", "The gap in r²SCAN+rVV10 is typically 20 to 30% too narrow, by our tests."], "caution": "Some of these results are doubtful; see the notes after them.", "structure": {"cell": {"a": 6.429, "c": 30.19}, "sites": [["Cs", "6c", 0, 0, 0.2076], ["Cs", "6c", 0, 0, 0.3693], ["Zn", "3a", 0, 0, 0], ["Sb", "6c", 0, 0, 0.0817]], "relaxed_in": "r²SCAN+rVV10", "starting_structure": "a calculated one from the Open Quantum Materials Database"}, "values": {"filled_shells": {"Cs 5p": {"electrons_per_atom": 6.0, "centre_eV": -9.54, "lower_mark_eV": -9.9, "upper_mark_eV": -9.2}, "Zn 3d": {"electrons_per_atom": 10.0, "centre_eV": -6.85, "lower_mark_eV": -7.2, "upper_mark_eV": -6.6}, "Sb 5s": {"electrons_per_atom": 1.8, "centre_eV": -7.82, "lower_mark_eV": -9.2, "upper_mark_eV": -5.4}, "Sb 5p": {"electrons_per_atom": 4.7, "centre_eV": -0.72, "lower_mark_eV": -2.5, "upper_mark_eV": -0.2}}, "shares_within_0.3_eV_of_the_valence_band_top_percent": {"Sb 5p": 89, "Zn 3d": 1, "the rest": 10}, "shares_within_0.3_eV_of_the_conduction_band_bottom_percent": {"Sb 5s": 18, "Sb 5p": 5, "the rest": 77}, "shares_of_the_highest_filled_state_percent": {"Sb 5p": 93, "Zn 3d": 1, "the rest": 6}, "shares_of_the_lowest_empty_state_percent": {"Sb 5s": 21, "Sb 5p": 2, "the rest": 77}}, "ground_state": {"method": "r²SCAN+rVV10", "program": "our DFT code", "energy_above_hull_meV_per_atom": 0, "magnetic_order": "none"}, "notes_on_the_results": {"notes": ["The highest energy at which Cs 5p holds most of the states is −9.27 eV, and the next band begins 0.60 eV above that.", "The rest of the states lies in shells that aren't named, such as most elements' outer s, or in no orbital, as between the atoms. At the conduction-band bottom it is so large that the named shells are a poor description. Most metals' empty p shells aren't projected on, so their neighbours' counts and shares take in part of that weight."]}, "run_times": {"this_property": ["Our DFT code, r²SCAN+rVV10 single point with density of states (7 atoms, 5×5×5 k-mesh, 10×10×10 k-mesh for the density of states): 26 s on 16 vCPUs (Intel Xeon)."]}}